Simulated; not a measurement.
{"series": "Core levels after a step on hydroxylated β-Ga₂O₃(010), with 5.8 terminal OH and 5.8 bridging OH per nm²: first GaL₃ binds at O–H and loses L as HL; and in this step H₂O replaces the grafted group's L with OH, releasing HL", "what_changes": "the ligand L", "about": "These values are gathered from the members' own records, and the series may have further members that aren't given here. A pair of members is compared in the methods that have both. The methods disagree on it if two put it in opposite orders, each by more than any stated margin, and it's otherwise too close to tell if one is within that margin. Signs are counted likewise. A percentage is null where the mean size is within the margin. Agreement between methods doesn't show that they're right.", "quantities": [{"quantity": "Ga 2p3/2 binding energy from the clean face's vacuum level, in eV", "methods_and_checks": ["Plane-wave PAW DFT in VASP 6.6.1, as the difference of total energies with and without a core hole, corrected on a surface for the hole's periodic images. Each functional takes the same structure, which r²SCAN+rVV10 in our DFT code relaxed, mostly from a learned potential's proposal. Each element's binding energies are tied to one measured line, so the functionals' agreement on their size shows little, and it's their changes between members that test them. The runs have a frozen core, and on our test molecules r²SCAN's 2p shifts of Al, Si, P and S were on average 6 to 7% larger than all-electron PySCF's, by up to 0.6 eV, and some metals' were off by as large a share or more. A small shift whose initial- and final-state parts nearly cancel can be off by a larger one. A member with unlike atoms of an element gives the sort that its note names. Unless the quantity names an element, that atom can be of another element from one member to the next, as the one that binds comes first. Outside metals each face has its own zero, its vacuum level, so a change of binding energy between faces includes that of their potentials, and spectra wouldn't show it as it stands. Members can differ in their site and coverage, and their own records have the known errors."], "members": [{"member": "Et", "note": "2p3/2 of Ga in C2H6GaO, bonded to O and C, and to 2 O of the surface; its sort is unchecked against measurements", "r²SCAN": 1122.85, "HSE06": 1122.96, "PBEsol": 1122.63}, {"member": "Me", "note": "2p3/2 of Ga in CH4GaO, bonded to O and C, and to 2 O of the surface; its sort is unchecked against measurements", "r²SCAN": 1122.98, "HSE06": 1123.08, "PBEsol": 1122.76}], "agreement": {"margin": 0.1, "all methods": {"on_each_member's_sign": {"agree": 2, "disagree": 0}, "on_each_pair's_order": {"agree": 1, "disagree": 0}}, "HSE06 against r²SCAN": {"on_each_member's_sign": {"agree": 2, "disagree": 0}, "on_each_pair's_order": {"agree": 1, "disagree": 0}, "mean_difference": 0.105, "mean_absolute_difference_as_percent_of_the_mean_size": 0.0, "mean_absolute_difference_in_changes_between_members_as_percent_of_their_mean_size": 7.7}, "PBEsol against r²SCAN": {"on_each_member's_sign": {"agree": 2, "disagree": 0}, "on_each_pair's_order": {"agree": 1, "disagree": 0}, "mean_difference": -0.22, "mean_absolute_difference_as_percent_of_the_mean_size": 0.0, "mean_absolute_difference_in_changes_between_members_as_percent_of_their_mean_size": 0.0}}}, {"quantity": "O 1s binding energy from the clean face's vacuum level, in eV", "methods_and_checks": ["Plane-wave PAW DFT in VASP 6.6.1, as the difference of total energies with and without a core hole, corrected on a surface for the hole's periodic images. Each functional takes the same structure, which r²SCAN+rVV10 in our DFT code relaxed, mostly from a learned potential's proposal. Each element's binding energies are tied to one measured line, so the functionals' agreement on their size shows little, and it's their changes between members that test them. The runs have a frozen core, and on our test molecules r²SCAN's 2p shifts of Al, Si, P and S were on average 6 to 7% larger than all-electron PySCF's, by up to 0.6 eV, and some metals' were off by as large a share or more. A small shift whose initial- and final-state parts nearly cancel can be off by a larger one. A member with unlike atoms of an element gives the sort that its note names. Unless the quantity names an element, that atom can be of another element from one member to the next, as the one that binds comes first. Outside metals each face has its own zero, its vacuum level, so a change of binding energy between faces includes that of their potentials, and spectra wouldn't show it as it stands. Members can differ in their site and coverage, and their own records have the known errors."], "members": [{"member": "Et", "note": "1s of O in C2H6GaO, bonded to H and Ga, and to Ga of the surface; its sort is unchecked against measurements", "r²SCAN": 537.25, "HSE06": 537.24, "PBEsol": 537.21}, {"member": "Me", "note": "1s of O in CH4GaO, bonded to H and Ga, and to Ga of the surface; its sort is unchecked against measurements", "r²SCAN": 537.29, "HSE06": 537.28, "PBEsol": 537.25}], "agreement": {"margin": 0.1, "all methods": {"on_each_member's_sign": {"agree": 2, "disagree": 0}, "on_each_pair's_order": {"agree": 0, "disagree": 0, "too_close_to_tell": 1}}, "HSE06 against r²SCAN": {"on_each_member's_sign": {"agree": 2, "disagree": 0}, "on_each_pair's_order": {"agree": 0, "disagree": 0, "too_close_to_tell": 1}, "mean_difference": -0.01, "mean_absolute_difference_as_percent_of_the_mean_size": 0.0, "mean_absolute_difference_in_changes_between_members_as_percent_of_their_mean_size": null}, "PBEsol against r²SCAN": {"on_each_member's_sign": {"agree": 2, "disagree": 0}, "on_each_pair's_order": {"agree": 0, "disagree": 0, "too_close_to_tell": 1}, "mean_difference": -0.04, "mean_absolute_difference_as_percent_of_the_mean_size": 0.0, "mean_absolute_difference_in_changes_between_members_as_percent_of_their_mean_size": null}}}, {"quantity": "C 1s binding energy from the clean face's vacuum level, in eV", "methods_and_checks": ["Plane-wave PAW DFT in VASP 6.6.1, as the difference of total energies with and without a core hole, corrected on a surface for the hole's periodic images. Each functional takes the same structure, which r²SCAN+rVV10 in our DFT code relaxed, mostly from a learned potential's proposal. Each element's binding energies are tied to one measured line, so the functionals' agreement on their size shows little, and it's their changes between members that test them. The runs have a frozen core, and on our test molecules r²SCAN's 2p shifts of Al, Si, P and S were on average 6 to 7% larger than all-electron PySCF's, by up to 0.6 eV, and some metals' were off by as large a share or more. A small shift whose initial- and final-state parts nearly cancel can be off by a larger one. A member with unlike atoms of an element gives the sort that its note names. Unless the quantity names an element, that atom can be of another element from one member to the next, as the one that binds comes first. Outside metals each face has its own zero, its vacuum level, so a change of binding energy between faces includes that of their potentials, and spectra wouldn't show it as it stands. Members can differ in their site and coverage, and their own records have the known errors."], "members": [{"member": "Et", "note": "1s of C in C2H6GaO, bonded to 2 H, C and Ga; its sort is unchecked against measurements", "r²SCAN": 289.42, "HSE06": 289.48, "PBEsol": 289.48}, {"member": "Me", "note": "1s of C in CH4GaO, bonded to 3 H and Ga; its sort is unchecked against measurements", "r²SCAN": 289.44, "HSE06": 289.5, "PBEsol": 289.47}], "agreement": {"margin": 0.1, "all methods": {"on_each_member's_sign": {"agree": 2, "disagree": 0}, "on_each_pair's_order": {"agree": 0, "disagree": 0, "too_close_to_tell": 1}}, "HSE06 against r²SCAN": {"on_each_member's_sign": {"agree": 2, "disagree": 0}, "on_each_pair's_order": {"agree": 0, "disagree": 0, "too_close_to_tell": 1}, "mean_difference": 0.06, "mean_absolute_difference_as_percent_of_the_mean_size": 0.0, "mean_absolute_difference_in_changes_between_members_as_percent_of_their_mean_size": null}, "PBEsol against r²SCAN": {"on_each_member's_sign": {"agree": 2, "disagree": 0}, "on_each_pair's_order": {"agree": 0, "disagree": 0, "too_close_to_tell": 1}, "mean_difference": 0.045, "mean_absolute_difference_as_percent_of_the_mean_size": 0.0, "mean_absolute_difference_in_changes_between_members_as_percent_of_their_mean_size": null}}}, {"quantity": "shift from the substrate's own line, of a surface atom that the species has changed, in eV", "methods_and_checks": ["Plane-wave PAW DFT in VASP 6.6.1, as the difference of total energies with and without a core hole, corrected on a surface for the hole's periodic images. Each functional takes the same structure, which r²SCAN+rVV10 in our DFT code relaxed, mostly from a learned potential's proposal. Each element's binding energies are tied to one measured line, so the functionals' agreement on their size shows little, and it's their changes between members that test them. The runs have a frozen core, and on our test molecules r²SCAN's 2p shifts of Al, Si, P and S were on average 6 to 7% larger than all-electron PySCF's, by up to 0.6 eV, and some metals' were off by as large a share or more. A small shift whose initial- and final-state parts nearly cancel can be off by a larger one. A member with unlike atoms of an element gives the sort that its note names. Unless the quantity names an element, that atom can be of another element from one member to the next, as the one that binds comes first. Outside metals each face has its own zero, its vacuum level, so a change of binding energy between faces includes that of their potentials, and spectra wouldn't show it as it stands. Members can differ in their site and coverage, and their own records have the known errors."], "members": [{"member": "Et", "note": "1s of surface O bonded to 2 Ga, and to Ga of the species; its sort is unchecked against measurements", "r²SCAN": 0.31, "HSE06": 0.3, "PBEsol": 0.32}, {"member": "Me", "note": "1s of surface O bonded to 2 Ga, and to Ga of the species; its sort is unchecked against measurements", "r²SCAN": 0.33, "HSE06": 0.33, "PBEsol": 0.35}], "agreement": {"margin": 0.1, "all methods": {"on_each_member's_sign": {"agree": 2, "disagree": 0}, "on_each_pair's_order": {"agree": 0, "disagree": 0, "too_close_to_tell": 1}}, "HSE06 against r²SCAN": {"on_each_member's_sign": {"agree": 2, "disagree": 0}, "on_each_pair's_order": {"agree": 0, "disagree": 0, "too_close_to_tell": 1}, "mean_difference": -0.005, "mean_absolute_difference_as_percent_of_the_mean_size": 1.6, "mean_absolute_difference_in_changes_between_members_as_percent_of_their_mean_size": null}, "PBEsol against r²SCAN": {"on_each_member's_sign": {"agree": 2, "disagree": 0}, "on_each_pair's_order": {"agree": 0, "disagree": 0, "too_close_to_tell": 1}, "mean_difference": 0.015, "mean_absolute_difference_as_percent_of_the_mean_size": 4.7, "mean_absolute_difference_in_changes_between_members_as_percent_of_their_mean_size": null}}}]}